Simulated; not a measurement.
{"formula": "Zr4MnNi", "space_group": "I422", "property": "Bader charges", "method": {"name": "r²SCAN, with Bader's analysis of the density", "program": "our DFT code", "known_error": "In our tests on over 100 crystals, our DFT code's and VASP's mean charges of an element differed by 0.01 e in the median, and by about 0.3 e at most, in perchlorates, where our DFT code's match a calculation with all the electrons."}, "notes": ["Sites are numbered by element in the order of the structure's list, and are given only where an element's atoms differ by 0.05 e or more.", "A range is over the atoms of one site, which the magnetic order or its distortion makes unlike.", "A Bader charge is not an oxidation state: in a salt it's usually smaller, and in an alloy it also counts how the atoms share the space.", "Our own script averages the atoms' charges, and gives any maximum of the density on a bond between two like atoms of a non-metal or metalloid to those atoms.", "Electrons between the atoms, as in an electride, count as an atom's unless the density has a maximum there.", "The remaining notes are on the crystal's structure and ground state.", "r²SCAN can give a metal moments that are too large, or that the real one lacks, and can choose the wrong order."], "caution": "The crystal's structure or ground state is in some doubt; see the notes after the results.", "values": {"mean_charges_e": {"Zr": 0.72, "Mn": -1.14, "Ni": -1.72}, "charges_of_unlike_sites_e": {"Zr": {"from": 0.69, "to": 0.74}}, "mean_basin_volumes_Å3": {"Zr": 19.0, "Mn": 19.3, "Ni": 20.0}}, "structure": {"cell": {"a": 6.61, "c": 5.274}, "sites": [["Zr", "8j", 0.3371, 0.8371, 0.25], ["Mn", "2a", 0, 0, 0], ["Ni", "2b", 0, 0, 0.5]], "relaxed_in": "r²SCAN", "starting_structure": "a calculated one from the Alexandria database"}, "ground_state": {"method": "r²SCAN", "program": "our DFT code", "energy_above_hull_meV_per_atom": 52, "magnetic_order": "antiferromagnetic"}, "notes_on_the_results": {"notes": ["The remaining notes are on the crystal's structure and ground state.", "In its magnetic order, a distortion strains the crystal by up to 1.8% and shifts atoms by up to 0.03 Å, which is averaged out in the structure that is given."]}, "run_times": {"this_property": ["Our DFT code, r²SCAN single point with Bader charges (12 atoms, 384 k-points, spin-polarised): 64 s on 16 vCPUs (AMD EPYC)."]}}